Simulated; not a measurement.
{"formula": "Y2Rh5InB2", "space_group": "P4/mbm", "property": "electric field gradients and quadrupole couplings", "method": {"name": "r²SCAN", "program": "dft", "known_error": "In our tests on 74 crystals, 83 quadrupole couplings of various elements lay typically 10% from the measured ones, and within 25% four times in five, though small ones can be far off."}, "notes": ["The gradients are for atoms at rest. Vzz is the tensor's principal value of largest size. A coupling is the size of eQVzz/h, for the isotope's tabulated quadrupole moment Q (Stone, IAEA, INDC(NDS)-0833, 2021). A site's number counts its element's sites in the structure's order.", "Spin–orbit coupling is left out, which can move the gradients at and beside In. In our tests it moved some heavy elements' by next to nothing, and Bi's in Bi₂Se₃ by over half."], "caution": "Some of these results are doubtful; see the notes after them.", "structure": {"cell": {"a": 9.612, "c": 3.203}, "sites": [["Y", "4g", 0.176, 0.676, 0], ["Rh", "2c", 0, 0.5, 0.5], ["Rh", "8j", 0.0705, 0.2269, 0.5], ["In", "2a", 0, 0, 0], ["B", "4g", 0.3793, 0.8793, 0]], "relaxed_in": "r²SCAN", "starting_structure": "a calculated one from the Alexandria database"}, "values": {"sites": {"Y": {"Vzz_1e21_V_per_m2": 8.17, "asymmetry": 0.44}, "Rh1": {"Vzz_1e21_V_per_m2": -9.05, "asymmetry": 0.06}, "Rh2": {"Vzz_1e21_V_per_m2": -4.75, "asymmetry": 0.16}, "In": {"Vzz_1e21_V_per_m2": 9.64, "asymmetry": 0.0, "Vzz_axis": "along c", "isotope": "115In", "quadrupole_coupling_size_MHz": 180, "highest_NQR_line_MHz": 30.0}, "B": {"Vzz_1e21_V_per_m2": -0.42, "asymmetry": 0.81, "isotope": "11B", "quadrupole_coupling_size_MHz": 0.416, "highest_NQR_line_MHz": 0.23}}}, "ground_state": {"method": "r²SCAN", "program": "dft", "energy_above_hull_meV_per_atom": 0, "magnetic_order": "none"}, "notes_on_the_results": {"notes": ["By Löwdin's projections, In's p orbital along the axis of Vzz holds 0.67 electrons, and the two across it 0.86 each on average. These counts move charge from anions to cations, so they compare only between sites with like neighbours, and to about 0.03 electron. In our tests an imbalance of under 0.2 electron followed the gradient poorly.", "At Y, Rh1, Rh2 and B, a coarser mesh of k-points may change the gradient by up to a quarter, or by 0.04 × 10²¹ V/m² where it is small.", "Where the asymmetry is near 1, Vzz's sign and axis say little."]}, "run_times": {"this_property": ["r²SCAN single point with electric field gradients, 2 runs (20 atoms): 12 s (640 k-points) and 16 s (288 k-points) on 16 vCPUs.", "r²SCAN single point (20 atoms, 288 k-points): 23 s on 16 vCPUs (Intel Xeon).", "Together these used 14 vCPU-minutes."]}}